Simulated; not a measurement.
{"formula": "Co3GaGe2", "space_group": "P6/mmm", "property": "altermagnetism and spin splitting", "method": {"name": "r²SCAN", "program": "dft", "known_error": "Its classing of a given order agreed with a second analysis for all 137 antiferromagnets in our tests, so it is as sure as the calculated order and structure."}, "notes": ["The remaining notes are on the crystal's structure and ground state.", "r²SCAN puts the magnetic metals Cr, Fe and Co too low in energy beside many of their compounds, so one that has been made can seem unstable, most of all where that element is among its competing phases.", "r²SCAN can give a metal moments that are too large, or that the real one lacks, and can choose the wrong order."], "caution": "The crystal's structure or ground state is in some doubt; see the notes after the results.", "values": {"is_altermagnet": false, "largest_spin_moment_within_a_sphere_μB": 0.92}, "structure": {"cell": {"a": 4.969, "c": 3.853}, "sites": [["Co", "3f", 0.5, 0, 0], ["Ga", "1a", 0, 0, 0], ["Ge", "2d", "1/3", "2/3", 0.5]], "relaxed_in": "r²SCAN", "starting_structure": "a calculated one, made by putting other elements into a structure from the Materials Project or the Crystallography Open Database and relaxing it with the learned potential PET-OMat"}, "ground_state": {"method": "r²SCAN", "program": "dft", "energy_above_hull_meV_per_atom": 10, "magnetic_order": "antiferromagnetic"}, "notes_on_the_results": {"notes": ["In the calculated order, spins are opposed in 2/3 of the Co–Co pairs at 2.48 Å. The real crystal's pattern can be another.", "It isn't an altermagnet, since a translation takes one spin's atoms to the other's, which makes the two spins' bands the same at every k-point. None of the orders that were searched is one.", "The remaining notes are on the crystal's structure and ground state.", "In its magnetic order, a distortion strains the crystal by up to 1.2% and shifts atoms by up to 0.02 Å, which is averaged out in the structure that is given."]}}